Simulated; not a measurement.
{"subject": "A step of wet etching: the Ga–N bond of Ga(OH)₂(H₂O)–NHGa(OH)₂(H₂O), attacked in water by H₂SO₄, with 3 further water molecules", "context": "The cluster is a free molecule that stands for one site of GaN, with no lattice to hold it. A metal starts with at most four neighbours here, fewer than it has in many solids, and so may react far more easily than its film. Its levels include its uptake of water, which is taken to be fast, so they aren't like for like with a nonmetal's. It can take up only the case's own few waters, which it shares with any second metal, so it may still have too few. The etchant is met in hot sulfuric acid. Clusters and etchants are crossed systematically, so this needn't be a workable etch, and one step's rate isn't a film's etch rate.", "cluster_smiles": "[OH][Ga]([OH])(<-[OH2])[NH:2][Ga:1]([OH])([OH])<-[OH2]", "etchant_smiles": "[OH:3]S(O)(=O)=O", "numbered_atoms": "1 is the centre, 2 leaves it, and 3 or an atom like it attacks. Protons on N, O, S and halogens are free to move, so the names are of the starting forms.", "total_charge": 0, "method": {"search": "A learned potential (OrbMol-v2), with a correction for the solvent that we fitted to DFT, searched at random for the complexes, intermediates and saddles, with protons passing directly or by way of the other molecules. It kept only paths on which the named etchant breaks the named bond, though a water may bind the centre too, and which leave the cluster's other bonds whole. So an attack by another of the molecules, on another bond or on a capping group may be faster. It also left out structures with a further bridge to a metal, which can be much lower. Most of that search ran on a quicker network that we taught to copy the potential, which then refined the lowest. A second search tried more of the waters on each metal, and other ways of sharing them and their protons, at the minima and saddles of the likelier paths, and a third did so again at those that then seemed to decide the barrier. DFT converged those that seemed clearly lower, and ωB97M-V chose among them. B3LYP-D4 binds each of a metal's ligands about 10 kJ/mol more weakly than ωB97M-V. That, and its liking for H₃O⁺, were then allowed for in choosing those forms, the paths and the side wells. All structures are closed shells, so no path by way of radicals, or of the solid's own electrons and holes, was searched.", "structures_and_vibrations": "B3LYP-D4 in PySCF, in a C-PCM continuum of water with SMD's radii (but at least 2 Å for metals), then converged the lowest candidates, followed each saddle downhill to both its ends by relaxations in short steps, and gave the vibrations, by differences of its forces. Its basis is def2-SVP on H to F, and def2-TZVP on heavier atoms without the main groups' f functions, with diffuse functions on N, chalcogens and halogens. Every structure, vibration and energy here is from DFT or beyond. ", "energies": "Final energies are single points by PySCF, in the def2-TZVPD basis with density fitting, in SMD's continuum of water at 25 °C, with SMD18's radii for Br and I and at least 2 Å for each metal. Elements past Kr have def2's scalar-relativistic core potentials, and there is no other relativity, no spin–orbit coupling and no counterpoise correction. The second continuum is C-PCM, with 1.2 times the van der Waals radii (1.32 Å for H, and at least 2.4 Å for metals) and no surface tensions. The values in a vacuum are on the same structures. There most ions with two or more negative charges don't bind their last electrons, which only the basis holds in. CCSD(T) is a composite estimate of its basis limit in a vacuum, with ωB97M-V's solvation energy added: Hartree–Fock in quadruple zeta, MP2's correlation extrapolated from triple and quadruple zeta (both by PySCF), and Psi4's DLPNO-CCSD(T) less its local MP2 in triple zeta, with its normal cut-offs, but for a tight one on pairs and looser ones on triples. The bases are jun-cc-pV(n+d)Z for H, B to F and Al to Cl, cc-pwCVnZ for the d block, and aug-cc-pwCVnZ less its highest diffuse shell for the heavier p block, with core potentials from Cu on. The d block's outer cores and the heavier p block's d shells are correlated, and other cores are frozen. On 14 small reactions of ours, the local approximation was 0.014 eV (0.6% of their mean size) from canonical CCSD(T) on average, and at most 0.04 eV (3%), and bound every complex a little too weakly.", "charges_and_bond_orders": "Charges, Wiberg's bond orders (both in intrinsic atomic orbitals) and frontier levels are ωB97M-V's in SMD. Atoms are numbered by their lines in that point's own structure, and angles are in degrees.", "free_energies": "A free energy adds to each method's energy the zero-point and thermal terms of a rigid rotor and harmonic oscillator, with Grimme's free-rotor entropy for soft modes, at 1 mol/L. Each state is the lowest arrangement that was found for it, with no symmetry number or entropy of conformers, so values are for one bond. Changes of conformer and of hydrogen bonds, the moves of protons away from an intermediate's centre or within the reactants' and products' complexes, and a metal's uptake of water are all taken to be fast.", "barriers_and_rates": "The barrier is the largest rise in free energy along the path, from the separate reactants, their complex, or any intermediate that is reached before that rise's top. B3LYP-D4, with estimated thermal terms, judges which minima off the path are so reached. But where such a minimum seemed deep enough to raise the barrier, and its way in lay within about 30 kJ/mol of that top, ωB97M-V at 25 °C settles it for all methods. Every method's barrier is along the path that is lowest by ωB97M-V, which needn't be its own lowest. Rates are Eyring's, with no tunnelling or recrossing. The continuum is that of pure water at 25 °C at every temperature, which is a rough stand-in for a hot or concentrated bath, and its own entropy is counted in the energy. Bringing molecules together costs a gas's entropy here, so a barrier from the separate reactants probably grows too fast with temperature, by roughly 15 kJ/mol in 100 K, and these rates give no reliable activation energy."}, "known_errors": "These calculations missed their check against measurements, in every method. On 31 measured rates of molecules in water, ωB97M-V's barriers are 13 kJ/mol (17%) off on average, which is over a hundredfold in rate. It orders 49 of 53 clearly different pairs of molecules' rates rightly, but its differences are about as far off as the measured ones are large. Against 19 etch rates of Si, Ge and their compounds, each taken as one site's barrier, it's 27 kJ/mol (30%) off, and orders only 16 of 21 clear pairs rightly, so it doesn't predict selectivities. Its 22 activation energies are 30 kJ/mol (51%) too low on average. No molecule tested an oxidation, fluoride's attack on Si, or any bond of Si or Ge but Si–O, and nothing tested HfO₂, ZrO₂, a low-k film or any III–V compound but AlN. For metals, ωB97M-V's barriers are 15 kJ/mol (29%) too low on average for eight exchanges on dissolved Al and Ga. Against nine etch rates of metals' oxides they are 44 (54%) too low, and order only 8 of 14 clear pairs rightly. In our own tests, three new searches in place of the one, with an earlier and less thorough way of following them up, moved 102 barriers by 4 kJ/mol (6%) on average, 13 of them by over 10, and by at most 26. Converging and vibrating the structures again in a triple-zeta basis on every atom moved 21 smaller cases' barriers by 1.2 kJ/mol (1.4%) on average, and by at most 4. The forces leave out the grid's response. Adding it, on a finer grid, moved 34 structures' free energies by 0.3 kJ/mol on average (0.4% of a typical barrier), and by at most 3.", "separate_reactants": {"about": "The zero of every level is the cluster alone at 1 mol/L, and the etchant together with its waters at 1 mol/L, each in the continuum. That leaves out the coming together of HSO₄⁻ and H₃O⁺ from a dilute bath, whose free energy is +21 kJ/mol by ωB97M-V at 1 mol/L, from three waters round each. The cluster's form has NH₂(Ga)(Ga) and OH(Ga) in place of the named form's NH(Ga)(Ga) and OH₂(Ga), since none was found that is clearly lower by ωB97M-V. Its metal has taken up no more water there, so the other levels include any that it then binds.", "cluster": {"centre": "Ga6", "centre's_charge": 1.39, "centre's_neighbours": [{"atoms": "Ga6–N5", "group": "NH₂(Ga), which leaves", "length_ang": 1.963, "bond_order": 0.54, "charge": -0.96, "hydrogen_bonds_accepted": 0}, {"atoms": "Ga6–O7", "group": "OH₂", "length_ang": 1.975, "bond_order": 0.42, "charge": -0.71, "hydrogen_bonds_accepted": 0, "angle_from_the_leaving_atom": 96}, {"atoms": "Ga6–O8", "group": "OH", "length_ang": 1.833, "bond_order": 0.71, "charge": -0.95, "hydrogen_bonds_accepted": 0, "angle_from_the_leaving_atom": 109}, {"atoms": "Ga6–O9", "group": "OH", "length_ang": 1.825, "bond_order": 0.74, "charge": -0.92, "hydrogen_bonds_accepted": 0, "angle_from_the_leaving_atom": 119}], "highest_filled_eV": -10.765, "lowest_empty_eV": 0.337}, "etchant_with_its_waters": {"molecules": "HSO₄⁻ + H₃O⁺ + 2 H₂O", "highest_filled_eV": -10.471, "imaginary_modes_counted_as_real_per_cm": ["7i"]}}, "mechanism": "binding first: the metal takes a new group, beside its waters or in place of one, and the bond breaks afterwards", "lowest_path_found": [{"point": "the reactants' complex", "molecules": "Ga₂H₁₅NO₈²⁺ + SO₄²⁻ + H₂O", "free_energy_at_25_C_kJ_per_mol": {"ωB97M-V": -57.4, "PBE0-D3(BJ)": -50.2, "r²SCAN-D4": -60.9, "LC-ωPBE-D3(BJ)": -49.9, "ωB97M-V in C-PCM": -58.5}, "energy_without_thermal_terms_by_ωB97M-V_kJ_per_mol": -147.2, "centre": "Ga6", "centre's_charge": 1.33, "centre's_neighbours": [{"atoms": "Ga6–N5", "group": "NH₂(Ga), which leaves", "length_ang": 1.987, "bond_order": 0.51, "charge": -0.95, "hydrogen_bonds_accepted": 0}, {"atoms": "Ga6–O7", "group": "OH₂", "length_ang": 1.967, "bond_order": 0.45, "charge": -0.7, "hydrogen_bonds_accepted": 0, "angle_from_the_leaving_atom": 122}, {"atoms": "Ga6–O8", "group": "OH₂", "length_ang": 2.16, "bond_order": 0.31, "charge": -0.71, "hydrogen_bonds_accepted": 0, "angle_from_the_leaving_atom": 84}, {"atoms": "Ga6–O9", "group": "OH", "length_ang": 1.844, "bond_order": 0.71, "charge": -0.93, "hydrogen_bonds_accepted": 0, "angle_from_the_leaving_atom": 122}, {"atoms": "Ga6–O15", "group": "OH", "length_ang": 1.947, "bond_order": 0.51, "charge": -0.85, "hydrogen_bonds_accepted": 2, "angle_from_the_leaving_atom": 93}]}, {"point": "saddle 1", "what": "Between the two ends of its descents, Ga6–O12 forms.", "that_mode_mostly_changes": ["Ga6–O12"], "free_energy_at_25_C_kJ_per_mol": {"ωB97M-V": -42.6, "PBE0-D3(BJ)": -26.5, "r²SCAN-D4": -38.6, "LC-ωPBE-D3(BJ)": -31.3, "ωB97M-V in C-PCM": -41.9}, "energy_without_thermal_terms_by_ωB97M-V_kJ_per_mol": -125.4, "centre": "Ga6", "centre's_charge": 1.34, "centre's_neighbours": [{"atoms": "Ga6–N5", "group": "NH₂(Ga), which leaves", "length_ang": 1.953, "bond_order": 0.55, "charge": -0.94, "hydrogen_bonds_accepted": 0}, {"atoms": "Ga6–O7", "group": "OH₂", "length_ang": 1.944, "bond_order": 0.45, "charge": -0.7, "hydrogen_bonds_accepted": 0, "angle_from_the_leaving_atom": 115}, {"atoms": "Ga6–O8", "group": "OH", "length_ang": 1.874, "bond_order": 0.6, "charge": -0.88, "hydrogen_bonds_accepted": 1, "angle_from_the_leaving_atom": 103}, {"atoms": "Ga6–O9", "group": "OH", "length_ang": 1.829, "bond_order": 0.73, "charge": -0.92, "hydrogen_bonds_accepted": 0, "angle_from_the_leaving_atom": 118}, {"atoms": "Ga6–O12", "group": "O(S)", "length_ang": 2.801, "bond_order": 0.12, "charge": -1.03, "hydrogen_bonds_accepted": 0, "angle_from_the_leaving_atom": 75}]}, {"point": "intermediate 1", "what": "an intermediate with the bond whole, and a new group other than water on the metal", "molecules": "Ga₂H₁₃NSO₁₁ + 2 H₂O", "free_energy_at_25_C_kJ_per_mol": {"ωB97M-V": -82.7, "PBE0-D3(BJ)": -70.5, "r²SCAN-D4": -82.6, "LC-ωPBE-D3(BJ)": -73.0, "ωB97M-V in C-PCM": -98.2}, "energy_without_thermal_terms_by_ωB97M-V_kJ_per_mol": -169.1, "centre": "Ga6", "centre's_charge": 1.28, "centre's_neighbours": [{"atoms": "Ga6–N5", "group": "NH₂(Ga), which leaves", "length_ang": 2.004, "bond_order": 0.52, "charge": -0.94, "hydrogen_bonds_accepted": 0}, {"atoms": "Ga6–O7", "group": "OH₂", "length_ang": 2.04, "bond_order": 0.39, "charge": -0.71, "hydrogen_bonds_accepted": 0, "angle_from_the_leaving_atom": 91}, {"atoms": "Ga6–O8", "group": "OH₂", "length_ang": 2.08, "bond_order": 0.35, "charge": -0.69, "hydrogen_bonds_accepted": 0, "angle_from_the_leaving_atom": 91}, {"atoms": "Ga6–O9", "group": "OH₂", "length_ang": 2.022, "bond_order": 0.4, "charge": -0.71, "hydrogen_bonds_accepted": 0, "angle_from_the_leaving_atom": 99}, {"atoms": "Ga6–O14", "group": "O(S)", "length_ang": 1.975, "bond_order": 0.48, "charge": -0.94, "hydrogen_bonds_accepted": 0, "angle_from_the_leaving_atom": 174}, {"atoms": "Ga6–O15", "group": "OH₂", "length_ang": 2.037, "bond_order": 0.38, "charge": -0.7, "hydrogen_bonds_accepted": 0, "angle_from_the_leaving_atom": 88}]}, {"point": "saddle 2", "what": "Between the two ends of its descents, Ga6–N5 breaks.", "that_mode_mostly_changes": ["N5–Ga6"], "free_energy_at_25_C_kJ_per_mol": {"ωB97M-V": -2.5, "PBE0-D3(BJ)": -0.9, "r²SCAN-D4": -1.0, "LC-ωPBE-D3(BJ)": 3.6, "ωB97M-V in C-PCM": -19.4}, "energy_without_thermal_terms_by_ωB97M-V_kJ_per_mol": -73.0, "centre": "Ga6", "centre's_charge": 1.35, "centre's_neighbours": [{"atoms": "Ga6–N5", "group": "NH₂(Ga), which leaves", "length_ang": 3.109, "bond_order": 0.08, "charge": -0.99, "hydrogen_bonds_accepted": 1}, {"atoms": "Ga6–O7", "group": "OH", "length_ang": 1.843, "bond_order": 0.64, "charge": -0.85, "hydrogen_bonds_accepted": 1, "angle_from_the_leaving_atom": 87}, {"atoms": "Ga6–O8", "group": "OH", "length_ang": 1.818, "bond_order": 0.74, "charge": -0.93, "hydrogen_bonds_accepted": 0, "angle_from_the_leaving_atom": 70}, {"atoms": "Ga6–O9", "group": "OH₂", "length_ang": 1.942, "bond_order": 0.47, "charge": -0.71, "hydrogen_bonds_accepted": 0, "angle_from_the_leaving_atom": 169}, {"atoms": "Ga6–O10", "group": "O(S)", "length_ang": 1.893, "bond_order": 0.52, "charge": -0.93, "hydrogen_bonds_accepted": 0, "angle_from_the_leaving_atom": 71}]}, {"point": "the products' complex", "molecules": "GaH₃SO₇²⁻ + GaH₁₂NO₅²⁺ + H₂O", "free_energy_at_25_C_kJ_per_mol": {"ωB97M-V": -92.8, "PBE0-D3(BJ)": -79.9, "r²SCAN-D4": -94.0, "LC-ωPBE-D3(BJ)": -82.3, "ωB97M-V in C-PCM": -105.7}, "energy_without_thermal_terms_by_ωB97M-V_kJ_per_mol": -175.6, "centre": "Ga6", "centre's_charge": 1.37, "centre's_neighbours": [{"atoms": "Ga6–N5", "group": "NH₃(Ga), which leaves", "length_ang": 5.898, "bond_order": 0, "charge": -0.77, "hydrogen_bonds_accepted": 0}, {"atoms": "Ga6–O7", "group": "OH", "length_ang": 1.868, "bond_order": 0.58, "charge": -0.85, "hydrogen_bonds_accepted": 2}, {"atoms": "Ga6–O9", "group": "OH", "length_ang": 1.851, "bond_order": 0.64, "charge": -0.88, "hydrogen_bonds_accepted": 1}, {"atoms": "Ga6–O12", "group": "O(S)", "length_ang": 1.914, "bond_order": 0.52, "charge": -0.94, "hydrogen_bonds_accepted": 0}, {"atoms": "Ga6–O17", "group": "OH", "length_ang": 1.832, "bond_order": 0.72, "charge": -0.93, "hydrogen_bonds_accepted": 0}]}], "barrier": {"at_25_C_kJ_per_mol": {"ωB97M-V": 80.3, "PBE0-D3(BJ)": 69.6, "r²SCAN-D4": 81.6, "LC-ωPBE-D3(BJ)": 76.6, "ωB97M-V in C-PCM": 78.8}, "range_over_the_methods_kJ_per_mol": 12.0, "that_range_as_percent_of_ωB97M-V's_barrier": 15, "by_ωB97M-V_it_runs": "from intermediate 1 to saddle 2", "its_parts_by_ωB97M-V_kJ_per_mol": {"energy_in_a_vacuum": 29.8, "the_continuum": 66.2, "zero_point_energy": -11.4, "thermal_enthalpy": 2.5, "minus_T_times_entropy": -6.8}, "the_same_rise_by_the_structures'_B3LYP-D4_kJ_per_mol": 69.3}, "rates": [{"celsius": 25, "barrier_by_ωB97M-V_kJ_per_mol": 80.3, "log10_of_the_rate_per_second_with_1_mol_per_L_of_etchant_with_its_parts_together": {"ωB97M-V": -1.3, "PBE0-D3(BJ)": 0.6, "r²SCAN-D4": -1.5, "LC-ωPBE-D3(BJ)": -0.6, "ωB97M-V in C-PCM": -1.0}}, {"celsius": 80, "barrier_by_ωB97M-V_kJ_per_mol": 79.6, "log10_of_the_rate_per_second_with_1_mol_per_L_of_etchant_with_its_parts_together": {"ωB97M-V": 1.1, "PBE0-D3(BJ)": 2.7, "r²SCAN-D4": 0.9, "LC-ωPBE-D3(BJ)": 1.6, "ωB97M-V in C-PCM": 1.3}}, {"celsius": 160, "barrier_by_ωB97M-V_kJ_per_mol": 78.9, "log10_of_the_rate_per_second_with_1_mol_per_L_of_etchant_with_its_parts_together": {"ωB97M-V": 3.4, "PBE0-D3(BJ)": 4.7, "r²SCAN-D4": 3.3, "LC-ωPBE-D3(BJ)": 3.9, "ωB97M-V in C-PCM": 3.6}}], "net_reaction": {"about": "That bond's reaction with the neutral reagent, between separate molecules in the continuum with no explicit water, each at 1 mol/L but for water, which is pure. The form of [OH][Ga]([OH])(<-[OH2])[NH][Ga]([OH])([OH])<-[OH2] that is used has NH₂(Ga)(Ga) and OH(Ga) in place of the named form's NH(Ga)(Ga) and OH₂(Ga), since none was found that is clearly lower by ωB97M-V. The form of O=S(=O)(O)[O][Ga]([OH])([OH])<-[OH2] that is used has O(S) and OH₂(Ga) in place of the named form's OH(Ga) and OH(S), since none was found that is clearly lower by ωB97M-V. The form of [NH2][Ga]([OH])([OH])<-[OH2] that is used has NH₃(Ga) and OH(Ga) in place of the named form's NH₂(Ga) and OH₂(Ga), since none was found that is clearly lower by ωB97M-V. Against eight measured equilibria, ωB97M-V's net reactions are 28 kJ/mol (109%) too favourable for the four in which HF replaces a borate's OH, and 6 (47%) off on average for the rest.", "smiles": "O=S(=O)(O)O + [OH][Ga]([OH])(<-[OH2])[NH][Ga]([OH])([OH])<-[OH2] >> O=S(=O)(O)[O][Ga]([OH])([OH])<-[OH2] + [NH2][Ga]([OH])([OH])<-[OH2]", "free_energy_at_25_C_kJ_per_mol": {"ωB97M-V": -67.3, "PBE0-D3(BJ)": -64.2, "r²SCAN-D4": -62.7, "LC-ωPBE-D3(BJ)": -67.5, "CCSD(T)": -66.4, "ωB97M-V in C-PCM": -44.1}, "energy_without_thermal_terms_by_ωB97M-V_kJ_per_mol": -67.7}, "starts_in_the_search": 9552, "series": ["M(OH)₂(H₂O)–NHM(OH)₂(H₂O), in which what changes is the element M", "Ga(OH)₂(H₂O)–NHGa(OH)₂(H₂O) with each etchant"], "structures_ang": {"the separate cluster": ["O -0.517 -1.581 -1.218", "Ga 0.485 -1.435 0.378", "O -0.716 -1.233 1.777", "O 1.844 -2.663 0.526", "N 1.234 0.393 0.251", "Ga -0.198 1.701 -0.057", "O -0.881 0.864 -1.710", "O -1.450 1.530 1.270", "O 0.253 3.384 -0.599", "H -0.039 -2.058 -1.913", "H -1.351 -1.961 1.838", "H 1.505 -3.556 0.693", "H -1.798 1.090 -1.943", "H 1.934 0.441 -0.496", "H -0.809 -0.175 -1.631", "H -1.407 0.604 1.590", "H 0.181 4.025 0.124", "H 1.729 0.631 1.117"], "the reactants' complex": ["O -0.786 -0.357 3.759", "Ga -0.371 -0.136 1.985", "O 1.604 -0.566 2.411", "O -0.464 -1.714 0.853", "N 0.276 1.472 1.071", "Ga 1.287 1.268 -0.627", "O 0.892 -0.180 -1.898", "O -0.441 2.203 -1.526", "O 2.384 2.607 -1.264", "O -1.446 -0.585 -2.914", "S -2.556 -0.671 -1.921", "O -2.544 0.613 -1.122", "O -3.844 -0.839 -2.595", "O -2.301 -1.795 -0.977", "O 2.660 0.160 0.198", "O -2.310 0.347 1.453", "O 1.802 -2.253 -0.440", "H -1.724 -0.197 3.937", "H 2.174 -0.317 1.601", "H -1.177 -1.722 0.132", "H 0.391 -2.008 0.430", "H 0.918 1.945 1.716", "H -0.033 -0.302 -2.298", "H -0.343 2.352 -2.480", "H 1.195 -1.068 -1.590", "H 1.886 3.315 -1.694", "H -2.983 -0.275 1.773", "H -1.266 1.648 -1.420", "H 3.546 0.547 0.141", "H 1.796 -1.491 2.629", "H -0.502 2.123 0.933", "H -2.458 0.444 0.458", "H 2.334 -3.053 -0.560", "H 2.405 -1.515 -0.154"], "intermediate 1": ["O 2.647 -3.416 1.735", "Ga 1.669 -1.871 1.559", "O 2.695 -0.555 0.707", "O 0.826 -1.264 3.120", "N 0.108 -1.892 0.369", "Ga -0.862 -0.153 0.145", "O -0.391 -0.121 -1.840", "O -2.632 -1.146 -0.313", "O 0.669 1.105 0.548", "O -3.418 3.221 -0.820", "S -2.743 1.990 -1.203", "O -1.735 2.218 -2.274", "O -3.685 0.923 -1.612", "O -1.979 1.470 0.021", "O -1.318 -0.218 2.129", "O 2.215 -0.486 -1.986", "O 0.737 3.018 -1.298", "H 2.718 0.239 -2.387", "H 3.560 -0.379 1.104", "H 0.720 3.913 -0.927", "H 1.403 -0.760 3.713", "H -0.562 -2.582 0.723", "H -0.705 0.716 -2.256", "H -2.531 -1.953 -0.845", "H 0.746 1.843 -0.125", "H 1.557 0.647 0.605", "H -1.580 0.640 2.500", "H -3.193 -0.521 -0.851", "H 2.235 -4.029 2.362", "H -0.509 -0.546 2.658", "H 2.501 -0.510 -1.037", "H 0.388 -2.237 -0.554", "H -0.155 2.883 -1.695", "H 0.605 -0.187 -1.973"], "the products' complex": ["O -1.740 -1.228 -1.378", "Ga -1.767 0.393 -0.056", "O -3.066 1.320 -1.055", "O -0.427 -0.704 1.048", "N -3.204 -0.578 1.048", "Ga 1.984 -1.494 -1.603", "O 0.558 -2.347 -0.750", "O -1.600 1.849 1.365", "O 1.123 -0.295 -2.720", "O 2.222 1.702 -0.120", "S 2.881 0.623 0.636", "O 3.044 -0.595 -0.287", "O 4.215 0.987 1.090", "O 2.012 0.197 1.766", "O 0.484 2.145 2.920", "O -0.236 1.231 -1.095", "O 3.156 -2.599 -2.477", "H -1.807 -0.948 -2.305", "H -2.644 1.919 -1.687", "H 0.392 -0.247 1.368", "H 1.743 0.260 -3.216", "H -3.123 -1.596 0.971", "H -0.059 -1.454 0.497", "H -1.791 2.732 1.012", "H -4.147 -0.325 0.741", "H -3.137 -0.347 2.043", "H -0.788 1.941 1.961", "H -0.902 -1.771 -1.301", "H 1.130 1.468 2.610", "H 0.291 1.917 3.842", "H 0.174 0.644 -1.808", "H 0.562 1.508 -0.578", "H 3.786 -3.009 -1.866", "H 0.684 -3.297 -0.615"]}, "run_times": ["search by a learned potential (OrbMol-v2) plus a model of solvation (34 atoms): 1,126 s on 32 vCPUs (AMD EPYC).", "convergence of saddles, with the descents to their ends, by B3LYP-D4 in C-PCM water, in PySCF, 3 runs (34 atoms): 577 to 2,246 s each on 16 vCPUs (AMD EPYC, Intel Xeon).", "relaxation of the lowest candidates by B3LYP-D4 in C-PCM water, in PySCF, 6 runs (34 atoms): 352 to 985 s each on 16 vCPUs (AMD EPYC, Intel Xeon).", "search by a learned potential (OrbMol-v2) plus a model of solvation, 15 runs (11 to 34 atoms): 32 to 1,592 s each on 16 vCPUs (AMD EPYC, Intel Xeon).", "vibrations by B3LYP-D4 in C-PCM water, in PySCF, 14 runs (34 atoms): 782 to 1,452 s each on 32 vCPUs (AMD EPYC, Intel Xeon).", "def2-TZVPD single points in PySCF, in four functionals in SMD water, and in ωB97M-V also in C-PCM and a vacuum, 9 runs (34 atoms): 707 to 878 s each on 16 vCPUs (AMD EPYC).", "relaxation of the lowest candidates by B3LYP-D4 in C-PCM water, in PySCF, 3 runs (14 to 18 atoms): 170 to 242 s each on 8 vCPUs (AMD EPYC, Intel Xeon).", "vibrations by B3LYP-D4 in C-PCM water, in PySCF, 5 runs (14 to 18 atoms): 167 to 504 s each on 16 vCPUs (AMD EPYC, Intel Xeon).", "relaxation of the lowest candidates by B3LYP-D4 in C-PCM water, in PySCF, 4 runs (7 to 16 atoms): 51 to 240 s each on 4 vCPUs (AMD EPYC, Intel Xeon).", "def2-TZVPD single points in PySCF, in four functionals in SMD water, and in ωB97M-V also in C-PCM and a vacuum, 7 runs (7 to 18 atoms): 83 to 418 s each on 4 vCPUs (AMD EPYC).", "search by a learned potential (OrbMol-v2) plus a model of solvation (7 atoms): 141 s on 4 vCPUs (AMD EPYC).", "vibrations by B3LYP-D4 in C-PCM water, in PySCF, 2 runs (7 to 11 atoms): 86 to 186 s each on 4 vCPUs (AMD EPYC)."]}